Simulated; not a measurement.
{"formula": "PbMgNiF6", "space_group": "P-31c", "property": "electric field gradients and quadrupole couplings", "method": {"name": "r²SCAN+U (U = 2.4 eV on Ni)", "program": "our DFT code", "known_error": "In our tests on 74 crystals, none a known magnet or with a U, 83 quadrupole couplings lay typically 10% from the measured ones, but small ones can be far off, and in four salts with nearly degenerate d orbitals Fe's Mössbauer splittings were mostly 1.6 to 3 times too large."}, "notes": ["The gradients are for atoms at rest. Vzz is the tensor's principal value of largest size. A coupling is the size of eQVzz/h, for the isotope's tabulated quadrupole moment Q (Stone, IAEA, INDC(NDS)-0833, 2021).", "Spin–orbit coupling is left out, which can move the gradients at and beside Pb. In our tests it moved some heavy elements' by next to nothing, and Bi's in Bi₂Se₃ by over half.", "The gradient at Ni is less sure than the known error says. In our repeats of gradients over 0.3 × 10²¹ V/m² that passed our other checks, our DFT code's and VASP's sizes differed by over a quarter at 17 of 48 sites of Ni and 12 of 44 of Ir, against 4% of all others.", "We haven't compared a gradient at Pb with measurement, so the known error doesn't cover it.", "The gradients are those of the magnetic state, whose order, uneven filling of the orbitals or slight distortion can give a site a gradient or an asymmetry that the structure's symmetry forbids. Where it makes a site's atoms differ, the largest is given. An NQR line leaves out the hyperfine field of that order, which would split it.", "The remaining notes are on the crystal's structure and ground state.", "In our tests on five chlorides and bromides, the gap in r²SCAN with a U was up to 1.5 eV too narrow. We have tested no fluoride, whose gap may be several eV too narrow.", "With spin–orbit coupling a gap in r²SCAN+U is usually too narrow, so it needn't be nearer the real one than the gap without.", "r²SCAN+U can choose the wrong magnetic order, or give one to a crystal that really has none."], "caution": "Some of these results are doubtful; see the notes after them.", "structure": {"cell": {"a": 5.27, "c": 10.515}, "sites": [["Pb", "2b", 0, 0, 0], ["Mg", "2c", "1/3", "2/3", 0.25], ["Ni", "2d", "2/3", "1/3", 0.25], ["F", "12i", 0.0031, 0.3702, 0.1458]], "relaxed_in": "r²SCAN+U (U = 2.4 eV on Ni)", "starting_structure": "a calculated one from the Alexandria database"}, "values": {"sites": {"Pb": {"Vzz_1e21_V_per_m2": -6.87, "asymmetry": 0.0}, "Mg": {"Vzz_1e21_V_per_m2": 0.28, "asymmetry": 0.0, "Vzz_axis": "along c", "isotope": "25Mg", "quadrupole_coupling_size_MHz": 1.35, "highest_NQR_line_MHz": 0.405}, "Ni": {"Vzz_1e21_V_per_m2": 0.35, "asymmetry": 0.0, "isotope": "61Ni", "quadrupole_coupling_size_MHz": 1.37, "highest_NQR_line_MHz": 0.685}, "F": {"Vzz_1e21_V_per_m2": -5.19, "asymmetry": 0.82}}}, "ground_state": {"method": "r²SCAN+U", "program": "our DFT code", "energy_above_hull_meV_per_atom": 22, "magnetic_order": "antiferromagnetic", "kind_of_order_is_decided_in_this_method": false}, "notes_on_the_results": {"notes": ["Where the asymmetry is near 1, Vzz's sign and axis say little.", "The remaining notes are on the crystal's structure and ground state.", "The magnetic order is undecided, since the lowest states are too close to rank with confidence.", "The gap depends on the order: in r²SCAN+U and on the same k-points, another state, with a net moment of 2.0 μB per formula unit, has a gap that is 0.18 eV narrower."]}, "run_times": {"this_property": ["Our DFT code, r²SCAN+U single point with electric field gradients (18 atoms, 196 k-points, spin-polarised): 44 s on 16 vCPUs (Intel Xeon)."]}}